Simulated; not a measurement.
{"formula": "Al2IrO6", "space_group": "P4_2/mnm", "property": "magnetic ground state among collinear orders", "method": {"name": "r²SCAN", "program": "The DFT code, and the DFT code for spin–orbit coupling, in r²SCAN's locally collinear form", "known_error": "On oxides and halides that come out as metals without a U in our tests, it told rightly whether a magnet has a net moment or is an antiferromagnet in 25 of 44, and gave moments to 32 of 38 that have no magnetic order."}, "notes": ["The moments are spins alone, and a site's is that within a sphere whose radius is about 0.4 of its atom's shortest bond. That holds only a third to three quarters of a 4d or 5d ion's spin.", "A label such as O2 counts that element's sites, in the structure's order.", "The values with spin–orbit coupling rest on a further run, with no atom moved and the spins started along c. All the others leave it out.", "The ground state's two gaps alone don't show whether spin–orbit coupling has inverted the bands.", "Without a U, r²SCAN can turn an insulating oxide or halide with moments into a metal.", "The magnetic orders were compared without spin–orbit coupling, which is strong on Ir, and can change which is lowest.", "r²SCAN can give a metal moments that are too large, or that the real one lacks, and can choose the wrong order."], "caution": "Some of these results are doubtful; see the notes after them.", "structure": {"cell": {"a": 4.398, "c": 8.812}, "sites": [["Al", "4e", 0, 0, 0.332], ["Ir", "2a", 0, 0, 0], ["O", "4f", 0.3031, 0.3031, 0], ["O", "8j", 0.301, 0.301, 0.3299]], "relaxed_in": "r²SCAN", "starting_structure": "a calculated one from the Alexandria database"}, "values": {"magnetic_order": "antiferromagnetic", "kind_of_order_is_decided_in_this_method": true, "net_moment_μB_per_formula_unit": 0.0, "site_moments_μB": {"Ir": [0.34, -0.34, 0.31, -0.31], "O2": [0.08, -0.08]}, "with_spin_orbit": {"sizes_of_spin_moments_μB": {"Ir": 0.23}}, "without_it_on_the_same_k_points": {"sizes_of_spin_moments_μB": {"Ir": 0.33}}, "list_of_orders": [{"order": "the ground state's order (spins opposed in all of the Ir–Ir pairs at 4.40 Å and half at 5.39 Å)", "energy_meV_per_magnetic_atom": -9.5}, {"order": "parallel spins", "energy_meV_per_magnetic_atom": 0}, {"order": "spins opposed in half of the Ir–Ir pairs at 4.40 Å and half at 5.39 Å", "energy_meV_per_magnetic_atom": 4.9}, {"order": "spins opposed in none of the Ir–Ir pairs at 4.40 Å and half at 5.39 Å", "energy_meV_per_magnetic_atom": 9.1}]}, "ground_state": {"method": "r²SCAN", "program": "The DFT code, and the DFT code for spin–orbit coupling, in r²SCAN's locally collinear form", "energy_above_hull_meV_per_atom": 41}, "notes_on_the_results": {"notes": ["By their coarse meshes of k-points, the list's energies can be several meV off.", "Spins are opposed in all of the Ir–Ir pairs at 4.40 Å and in half at 5.39 Å. The spins form alternating (110) layers, 3.1 Å apart.", "This is the lowest state found from six collinear starts. The list's distances and energies, per Ir, are from rougher runs with fewer k-points, on the structure relaxed from parallel spins. With the two compared states relaxed and with the full k-points, this state lies 13.3 meV per Ir below parallel spins. The list leaves out further states, from +22 up.", "The run with the coupling has a gap of 0.08 eV, and the ground state has none without it, where one under 0.05 eV counts as none.", "With spin–orbit coupling, Ir's spin density can point many ways within each atom, and r²SCAN has no unique form for that. The run with it takes the locally collinear form, which follows the spin's direction at each point. The gap and Ir's spin can depend strongly on that choice, and on the code. The projected form, which is the DFT code's default and takes only the spin along one axis, tends to give narrower gaps, and the multicollinear form wider ones. None is known to be the most accurate.", "The integral of the spin density's size, whatever its direction, is 1.02 μB per formula unit with the coupling and 0.99 without it."]}}